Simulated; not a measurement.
{"material": "amorphous Mg₀.₆Hf₀.₄O₁.₄ on 4H-SiC", "family": "amorphous insulators on GaN and silicon carbide", "design": {"channel": "4H-SiC", "host": "Mg", "guest": "Hf", "share": 0.4, "nitrogen": 0}, "what": "one periodic stack of amorphous Mg₀.₆Hf₀.₄O₁.₄ and 4H-SiC(0001), with two interfaces", "formula": "Hf18Mg27C120H24O75Si120", "method": "Quenched from the melt with the learned potential PET-MAD, and partly relaxed in r²SCAN with the channel's inner planes held. The barriers use this stack's line-up, HSE06 edges for the channel, and dielectric-dependent PBE0 edges for the vibrating glass. The channel is two mirrored halves, whose backs are capped with hydrogen and face each other across a gap.", "check_against_measurements": {"summary": "Barriers for holes were compared with 18 photoemission values from three groups, mostly of simple oxides on GaN. A change of insulator within one group's values was 0.63 eV off, against 1.03 eV for predicting no change, but among the metal oxides alone it was hardly better than predicting no change. Barriers for electrons failed the same check (1.6 eV off, no better than no change), and oxynitrides, the interface's own dipole and the other properties are unchecked.", "properties": {"barrier for holes": {"bar": "missed, with an error in a change of 0.63 eV, where 0.5 was allowed and predicting no change gives 1.03", "least_change_taken_as_resolved": "0.65 eV"}}, "failed": {"barrier for electrons": "an error in a change of 1.63 eV, against a bar of 0.50 and 1.60 for predicting no change"}}, "caveats": ["The hybrid's gaps of these glasses can miss those of real films by about 2 eV either way. Silica's is 9.9 eV against a measured 8.9 (Afanas'ev and Stesmans, 2000), and MgO's barriers on GaN are 2.3 eV for holes and 0.1 for electrons, against a measured 1.2 and 2.8 (Supardan and colleagues, 2019)."], "why_null": "On GaN, this method put the conduction edge about 3 eV too low for MgO, and 1.5 eV too high for an oxide of Al and Ti, so it gives no barrier for electrons for insulators like those.", "caution": "Some of these results are doubtful; see the notes after them.", "quench_ps": 13.8, "barriers_ev": {"electrons": null, "holes": 2.695}, "r2scan_gap_at_one_k_point_ev": 2.698, "largest_force_left_ev_angstrom": 0.072, "structure_from_learned_potential": {"lattice_angstrom": [[9.228, 5.328, 0.0], [-9.228, 5.328, 0.0], [0.0, 0.0, 45.697]], "sites_fractional": [["Si", 0.0009, 0.4993, 0.5994], ["Si", 0.1663, 0.8347, 0.5996], ["Si", 0.9986, 0.9987, 0.5992], ["Si", 0.1671, 0.3353, 0.6006], ["Si", 0.3359, 0.6674, 0.5991], ["Si", 0.332, 0.1651, 0.6], ["Si", 0.4978, 0.4996, 0.6006], ["Si", 0.6675, 0.8365, 0.5995], ["Si", 0.498, 0.0004, 0.6001], ["Si", 0.664, 0.3349, 0.6007], ["Si", 0.8331, 0.6644, 0.6003], ["Si", 0.8358, 0.1706, 0.5993], ["C", 0.1679, 0.668, 0.5865], ["C", 0.3323, 0.9991, 0.5858], ["C", 0.1651, 0.1663, 0.5867], ["C", 0.3334, 0.501, 0.5858], ["C", 0.5008, 0.8351, 0.5858], ["C", 0.4984, 0.3334, 0.586], ["C", 0.6674, 0.668, 0.5872], ["C", 0.8337, 0.0019, 0.5859], ["C", 0.666, 0.1676, 0.5872], ["C", 0.8332, 0.4992, 0.5862], ["C", 0.9991, 0.8323, 0.5861], ["C", 0.0009, 0.3345, 0.5855], ["Si", 0.1669, 0.6669, 0.5447], ["Si", 0.3332, 0.9998, 0.5446], ["Si", 0.1665, 0.1668, 0.545], ["Si", 0.3333, 0.4999, 0.5447], ["Si", 0.5001, 0.8336, 0.5445], ["Si", 0.4997, 0.3334, 0.5449], ["Si", 0.6666, 0.6667, 0.5451], ["Si", 0.8334, 0.0004, 0.5445], ["Si", 0.6663, 0.167, 0.545], ["Si", 0.833, 0.4997, 0.5448], ["Si", 0.9998, 0.8331, 0.5446], ["Si", 0.0002, 0.3336, 0.5445], ["C", 0.1667, 0.5, 0.5309], ["C", 0.3333, 0.8333, 0.5309], ["C", 0.1667, 1.0, 0.5309], ["C", 0.3333, 0.3333, 0.5309], ["C", 0.5, 0.6667, 0.5309], ["C", 0.5, 0.1667, 0.5309], ["C", 0.6667, 0.5, 0.5309], ["C", 0.8333, 0.8333, 0.5309], ["C", 0.6667, 1.0, 0.5309], ["C", 0.8333, 0.3333, 0.5309], ["C", 0.0, 0.6667, 0.5309], ["C", 0.0, 0.1667, 0.5309], ["Si", 0.1667, 0.5, 0.4895], ["Si", 0.3333, 0.8333, 0.4895], ["Si", 0.1667, 1.0, 0.4895], ["Si", 0.3333, 0.3333, 0.4895], ["Si", 0.5, 0.6667, 0.4895], ["Si", 0.5, 0.1667, 0.4895], ["Si", 0.6667, 0.5, 0.4895], ["Si", 0.8333, 0.8333, 0.4895], ["Si", 0.6667, 1.0, 0.4895], ["Si", 0.8333, 0.3333, 0.4895], ["Si", 0.0, 0.6667, 0.4895], ["Si", 0.0, 0.1667, 0.4895], ["C", 0.1667, 0.6667, 0.4757], ["C", 0.3333, 0.0, 0.4757], ["C", 0.1667, 0.1667, 0.4757], ["C", 0.3333, 0.5, 0.4757], ["C", 0.5, 0.8333, 0.4757], ["C", 0.5, 0.3333, 0.4757], ["C", 0.6667, 0.6667, 0.4757], ["C", 0.8333, 0.0, 0.4757], ["C", 0.6667, 0.1667, 0.4757], ["C", 0.8333, 0.5, 0.4757], ["C", 0.0, 0.8333, 0.4757], ["C", 0.0, 0.3333, 0.4757], ["Si", 0.1667, 0.6667, 0.4344], ["Si", 0.3333, 0.0, 0.4344], ["Si", 0.1667, 0.1667, 0.4344], ["Si", 0.3333, 0.5, 0.4344], ["Si", 0.5, 0.8333, 0.4344], ["Si", 0.5, 0.3333, 0.4344], ["Si", 0.6667, 0.6667, 0.4344], ["Si", 0.8333, 0.0, 0.4344], ["Si", 0.6667, 0.1667, 0.4344], ["Si", 0.8333, 0.5, 0.4344], ["Si", 0.0, 0.8333, 0.4344], ["Si", 0.0, 0.3333, 0.4344], ["C", 1.0, 0.5, 0.4207], ["C", 0.1667, 0.8333, 0.4207], ["C", 0.0, 0.0, 0.4207], ["C", 0.1667, 0.3333, 0.4207], ["C", 0.3333, 0.6667, 0.4207], ["C", 0.3333, 0.1667, 0.4207], ["C", 0.5, 0.5, 0.4207], ["C", 0.6667, 0.8333, 0.4207], ["C", 0.5, 1.0, 0.4207], ["C", 0.6667, 0.3333, 0.4207], ["C", 0.8333, 0.6667, 0.4207], ["C", 0.8333, 0.1667, 0.4207], ["Si", 1.0, 0.5, 0.3793], ["Si", 0.1667, 0.8333, 0.3793], ["Si", 0.0, 0.0, 0.3793], ["Si", 0.1667, 0.3333, 0.3793], ["Si", 0.3333, 0.6667, 0.3793], ["Si", 0.3333, 0.1667, 0.3793], ["Si", 0.5, 0.5, 0.3793], ["Si", 0.6667, 0.8333, 0.3793], ["Si", 0.5, 1.0, 0.3793], ["Si", 0.6667, 0.3333, 0.3793], ["Si", 0.8333, 0.6667, 0.3793], ["Si", 0.8333, 0.1667, 0.3793], ["C", 0.1667, 0.6667, 0.3655], ["C", 0.3333, 0.0, 0.3655], ["C", 0.1667, 0.1667, 0.3655], ["C", 0.3333, 0.5, 0.3655], ["C", 0.5, 0.8333, 0.3655], ["C", 0.5, 0.3333, 0.3655], ["C", 0.6667, 0.6667, 0.3655], ["C", 0.8333, 0.0, 0.3655], ["C", 0.6667, 0.1667, 0.3655], ["C", 0.8333, 0.5, 0.3655], ["C", 0.0, 0.8333, 0.3655], ["C", 0.0, 0.3333, 0.3655], ["H", 0.1667, 0.6667, 0.3421], ["H", 0.3333, 0.0, 0.3421], ["H", 0.1667, 0.1667, 0.3421], ["H", 0.3333, 0.5, 0.3421], ["H", 0.5, 0.8333, 0.3421], ["H", 0.5, 0.3333, 0.3421], ["H", 0.6667, 0.6667, 0.3421], ["H", 0.8333, 0.0, 0.3421], ["H", 0.6667, 0.1667, 0.3421], ["H", 0.8333, 0.5, 0.3421], ["H", 0.0, 0.8333, 0.3421], ["H", 0.0, 0.3333, 0.3421], ["Si", 0.0001, 0.5014, 0.0001], ["Si", 0.1666, 0.8363, 0.0011], ["Si", 0.9979, 0.002, 0.9986], ["Si", 0.1658, 0.335, 0.0], ["Si", 0.3318, 0.667, 0.0007], ["Si", 0.3349, 0.1686, 0.0005], ["Si", 0.4993, 0.5017, 0.0006], ["Si", 0.6668, 0.8356, 0.0009], ["Si", 0.5002, 0.0001, 0.999], ["Si", 0.6651, 0.333, 0.9989], ["Si", 0.8326, 0.6688, 0.0003], ["Si", 0.8328, 0.1705, 0.9988], ["C", 0.166, 0.6676, 0.0139], ["C", 0.3338, 0.0022, 0.0137], ["C", 0.1662, 0.1679, 0.0129], ["C", 0.3324, 0.5001, 0.0139], ["C", 0.4989, 0.8328, 0.0138], ["C", 0.5011, 0.3359, 0.0137], ["C", 0.666, 0.6675, 0.0138], ["C", 0.8326, 0.003, 0.0133], ["C", 0.6666, 0.1687, 0.0133], ["C", 0.8327, 0.5009, 0.013], ["C", 0.9982, 0.8356, 0.0137], ["C", 0.0006, 0.3356, 0.0136], ["Si", 0.1665, 0.6666, 0.0552], ["Si", 0.3337, 0.0006, 0.055], ["Si", 0.1663, 0.1666, 0.0548], ["Si", 0.3331, 0.4998, 0.0553], ["Si", 0.4999, 0.8335, 0.0551], ["Si", 0.5005, 0.3337, 0.0551], ["Si", 0.6666, 0.6667, 0.0553], ["Si", 0.8332, 0.0008, 0.0548], ["Si", 0.6667, 0.1671, 0.0546], ["Si", 0.8331, 0.4999, 0.0548], ["Si", 0.9995, 0.834, 0.055], ["Si", 0.0, 0.3337, 0.055], ["C", 0.1667, 0.5, 0.0688], ["C", 0.3333, 0.8333, 0.0688], ["C", 0.1667, 1.0, 0.0688], ["C", 0.3333, 0.3333, 0.0688], ["C", 0.5, 0.6667, 0.0688], ["C", 0.5, 0.1667, 0.0688], ["C", 0.6667, 0.5, 0.0688], ["C", 0.8333, 0.8333, 0.0688], ["C", 0.6667, 1.0, 0.0688], ["C", 0.8333, 0.3333, 0.0688], ["C", 0.0, 0.6667, 0.0688], ["C", 0.0, 0.1667, 0.0688], ["Si", 0.1667, 0.5, 0.1102], ["Si", 0.3333, 0.8333, 0.1102], ["Si", 0.1667, 1.0, 0.1102], ["Si", 0.3333, 0.3333, 0.1102], ["Si", 0.5, 0.6667, 0.1102], ["Si", 0.5, 0.1667, 0.1102], ["Si", 0.6667, 0.5, 0.1102], ["Si", 0.8333, 0.8333, 0.1102], ["Si", 0.6667, 1.0, 0.1102], ["Si", 0.8333, 0.3333, 0.1102], ["Si", 0.0, 0.6667, 0.1102], ["Si", 0.0, 0.1667, 0.1102], ["C", 0.1667, 0.6667, 0.124], ["C", 0.3333, 0.0, 0.124], ["C", 0.1667, 0.1667, 0.124], ["C", 0.3333, 0.5, 0.124], ["C", 0.5, 0.8333, 0.124], ["C", 0.5, 0.3333, 0.124], ["C", 0.6667, 0.6667, 0.124], ["C", 0.8333, 0.0, 0.124], ["C", 0.6667, 0.1667, 0.124], ["C", 0.8333, 0.5, 0.124], ["C", 0.0, 0.8333, 0.124], ["C", 0.0, 0.3333, 0.124], ["Si", 0.1667, 0.6667, 0.1653], ["Si", 0.3333, 0.0, 0.1653], ["Si", 0.1667, 0.1667, 0.1653], ["Si", 0.3333, 0.5, 0.1653], ["Si", 0.5, 0.8333, 0.1653], ["Si", 0.5, 0.3333, 0.1653], ["Si", 0.6667, 0.6667, 0.1653], ["Si", 0.8333, 0.0, 0.1653], ["Si", 0.6667, 0.1667, 0.1653], ["Si", 0.8333, 0.5, 0.1653], ["Si", 0.0, 0.8333, 0.1653], ["Si", 0.0, 0.3333, 0.1653], ["C", 1.0, 0.5, 0.179], ["C", 0.1667, 0.8333, 0.179], ["C", 0.0, 0.0, 0.179], ["C", 0.1667, 0.3333, 0.179], ["C", 0.3333, 0.6667, 0.179], ["C", 0.3333, 0.1667, 0.179], ["C", 0.5, 0.5, 0.179], ["C", 0.6667, 0.8333, 0.179], ["C", 0.5, 1.0, 0.179], ["C", 0.6667, 0.3333, 0.179], ["C", 0.8333, 0.6667, 0.179], ["C", 0.8333, 0.1667, 0.179], ["Si", 1.0, 0.5, 0.2204], ["Si", 0.1667, 0.8333, 0.2204], ["Si", 0.0, 0.0, 0.2204], ["Si", 0.1667, 0.3333, 0.2204], ["Si", 0.3333, 0.6667, 0.2204], ["Si", 0.3333, 0.1667, 0.2204], ["Si", 0.5, 0.5, 0.2204], ["Si", 0.6667, 0.8333, 0.2204], ["Si", 0.5, 1.0, 0.2204], ["Si", 0.6667, 0.3333, 0.2204], ["Si", 0.8333, 0.6667, 0.2204], ["Si", 0.8333, 0.1667, 0.2204], ["C", 0.1667, 0.6667, 0.2342], ["C", 0.3333, 0.0, 0.2342], ["C", 0.1667, 0.1667, 0.2342], ["C", 0.3333, 0.5, 0.2342], ["C", 0.5, 0.8333, 0.2342], ["C", 0.5, 0.3333, 0.2342], ["C", 0.6667, 0.6667, 0.2342], ["C", 0.8333, 0.0, 0.2342], ["C", 0.6667, 0.1667, 0.2342], ["C", 0.8333, 0.5, 0.2342], ["C", 0.0, 0.8333, 0.2342], ["C", 0.0, 0.3333, 0.2342], ["H", 0.1667, 0.6667, 0.2576], ["H", 0.3333, 0.0, 0.2576], ["H", 0.1667, 0.1667, 0.2576], ["H", 0.3333, 0.5, 0.2576], ["H", 0.5, 0.8333, 0.2576], ["H", 0.5, 0.3333, 0.2576], ["H", 0.6667, 0.6667, 0.2576], ["H", 0.8333, 0.0, 0.2576], ["H", 0.6667, 0.1667, 0.2576], ["H", 0.8333, 0.5, 0.2576], ["H", 0.0, 0.8333, 0.2576], ["H", 0.0, 0.3333, 0.2576], ["O", 0.1614, 0.8349, 0.6365], ["Mg", 0.666, 0.1848, 0.7004], ["O", 0.1541, 0.8262, 0.9658], ["O", 0.3235, 0.0246, 0.9139], ["O", 0.0057, 0.4993, 0.6354], ["O", 0.2025, 0.1136, 0.743], ["O", 0.9289, 0.6428, 0.7996], ["O", 0.842, 0.8551, 0.6884], ["O", 0.0071, 0.664, 0.6851], ["O", 0.1589, 0.1937, 0.9113], ["O", 0.0652, 0.9343, 0.8016], ["O", 0.6223, 0.9825, 0.8525], ["O", 0.1795, 0.5168, 0.6844], ["Hf", 0.4991, 0.7019, 0.9373], ["Mg", 0.5916, 0.1091, 0.8237], ["Mg", 0.6626, 0.4972, 0.9387], ["O", 0.6793, 0.6853, 0.7524], ["O", 0.6672, 0.8551, 0.6358], ["Mg", 0.5762, 0.2951, 0.7719], ["O", 0.4816, 0.3698, 0.747], ["O", 0.4969, 0.504, 0.9638], ["Mg", 0.9944, 0.5117, 0.8842], ["O", 0.8382, 0.0099, 0.9108], ["O", 0.6617, 0.3461, 0.6364], ["Mg", 0.0197, 0.3398, 0.6628], ["Mg", 0.9692, 0.0156, 0.8264], ["Hf", 0.6759, 0.8143, 0.7213], ["Mg", 0.8336, 0.8542, 0.9375], ["Mg", 0.0139, 0.5021, 0.7076], ["O", 0.4889, 0.8426, 0.9099], ["O", 0.849, 0.3515, 0.6883], ["Hf", 0.6704, 0.015, 0.8953], ["Hf", 0.0865, 0.2656, 0.872], ["O", 0.0873, 0.4567, 0.8531], ["Hf", 0.7632, 0.5069, 0.8269], ["O", 0.481, 0.1748, 0.6887], ["O", 0.1464, 0.6542, 0.9122], ["Mg", 0.1693, 0.664, 0.6578], ["O", 0.4407, 0.6306, 0.7993], ["Hf", 0.8486, 0.0269, 0.6628], ["O", 0.8445, 0.6601, 0.6365], ["Mg", 0.1611, 0.4992, 0.9364], ["O", 0.8469, 0.1898, 0.9635], ["Hf", 0.1474, 0.9928, 0.8939], ["O", 0.9883, 0.0057, 0.9631], ["O", 0.4517, 0.1119, 0.7935], ["Mg", 0.3088, 0.8427, 0.8976], ["Hf", 0.8822, 0.8051, 0.773], ["O", 0.3489, 0.186, 0.9644], ["Mg", 0.9451, 0.34, 0.82], ["O", 0.7833, 0.8341, 0.8138], ["Mg", 0.8182, 0.3238, 0.9364], ["Mg", 0.3322, 0.0102, 0.6625], ["O", 0.0014, 0.5054, 0.9633], ["Mg", 0.8092, 0.6498, 0.8874], ["O", 0.1518, 0.9682, 0.6908], ["O", 0.2747, 0.8823, 0.7584], ["O", 0.6612, 0.1766, 0.911], ["O", 0.981, 0.9785, 0.6358], ["Hf", 0.3275, 0.3211, 0.937], ["O", 0.3293, 0.6545, 0.9645], ["O", 0.0851, 0.0724, 0.8613], ["O", 0.1532, 0.6179, 0.7369], ["Mg", 0.0348, 0.0471, 0.7168], ["Hf", 0.1106, 0.6735, 0.7751], ["O", 0.508, 0.824, 0.7396], ["Hf", 0.9883, 0.8217, 0.6646], ["O", 0.8301, 0.6686, 0.9636], ["O", 0.2326, 0.7402, 0.8144], ["O", 0.1677, 0.3455, 0.6357], ["O", 0.3441, 0.6745, 0.6358], ["O", 0.5007, 0.9969, 0.9644], ["Hf", 0.3704, 0.2346, 0.7164], ["O", 0.9948, 0.1646, 0.6885], ["O", 0.9701, 0.817, 0.9117], ["Mg", 0.9832, 0.1642, 0.9382], ["O", 0.5938, 0.9601, 0.797], ["Hf", 0.4696, 0.516, 0.8783], ["O", 0.5052, 0.692, 0.6912], ["O", 0.6728, 0.9915, 0.689], ["O", 0.6656, 0.8243, 0.9646], ["O", 0.4862, 0.9895, 0.6363], ["Mg", 0.3303, 0.4843, 0.6619], ["Hf", 0.501, 0.8402, 0.663], ["Mg", 0.8372, 0.4793, 0.6575], ["O", 0.6173, 0.4605, 0.7973], ["O", 0.3347, 0.1556, 0.6352], ["Hf", 0.4916, 0.9772, 0.7623], ["O", 0.001, 0.7535, 0.7483], ["Hf", 0.2581, 0.5723, 0.825], ["O", 0.488, 0.493, 0.636], ["Mg", 0.4827, 0.3245, 0.656], ["O", 0.8513, 0.1764, 0.6355], ["O", 0.9284, 0.6208, 0.8578], ["Mg", 0.3274, 0.6661, 0.7133], ["Mg", 0.4932, 0.1342, 0.9385], ["O", 0.6495, 0.5519, 0.8578], ["O", 0.6501, 0.6712, 0.9131], ["O", 0.8709, 0.948, 0.7454], ["Mg", 0.5183, 0.5307, 0.7733], ["O", 0.4895, 0.376, 0.9094], ["O", 0.6085, 0.1653, 0.743], ["Mg", 0.1612, 0.8208, 0.7174], ["O", 0.9461, 0.1793, 0.8379], ["O", 0.2904, 0.3859, 0.8561], ["Hf", 0.5925, 0.812, 0.8233], ["O", 0.1682, 0.3388, 0.9631], ["Mg", 0.2448, 0.0378, 0.7785], ["Hf", 0.0121, 0.6834, 0.9387], ["O", 0.3607, 0.3555, 0.6873], ["O", 0.3433, 0.5149, 0.9158], ["O", 0.8386, 0.514, 0.9152], ["O", 0.0044, 0.3387, 0.908], ["O", 0.3288, 0.828, 0.6863], ["O", 0.6614, 0.3342, 0.9626], ["O", 0.7515, 0.3146, 0.8245], ["Mg", 0.0838, 0.785, 0.8336], ["O", 0.0966, 0.4816, 0.7937], ["O", 0.199, 0.88, 0.8673], ["O", 0.4469, 0.6766, 0.8552]]}, "structure_after_r2scan": {"lattice_angstrom": [[9.228, 5.328, 0.0], [-9.228, 5.328, 0.0], [0.0, 0.0, 45.697]], "sites_fractional": [["Si", 0.0009, 0.4968, 0.5992], ["Si", 0.1667, 0.8324, 0.5995], ["Si", 0.9989, 0.9962, 0.5992], ["Si", 0.1675, 0.3333, 0.6004], ["Si", 0.3359, 0.6649, 0.599], ["Si", 0.3321, 0.1629, 0.6], ["Si", 0.498, 0.4972, 0.6006], ["Si", 0.6671, 0.8342, 0.5994], ["Si", 0.498, 0.998, 0.6002], ["Si", 0.6646, 0.3331, 0.6006], ["Si", 0.8335, 0.6624, 0.6002], ["Si", 0.8363, 0.1682, 0.5993], ["C", 0.168, 0.666, 0.5865], ["C", 0.3326, 0.9973, 0.5858], ["C", 0.1654, 0.1644, 0.5867], ["C", 0.3338, 0.4991, 0.5857], ["C", 0.5006, 0.8331, 0.5858], ["C", 0.4986, 0.3315, 0.586], ["C", 0.6674, 0.666, 0.5873], ["C", 0.834, 0.9997, 0.5859], ["C", 0.6663, 0.1656, 0.5873], ["C", 0.8334, 0.4975, 0.5861], ["C", 0.9995, 0.8305, 0.586], ["C", 0.001, 0.3324, 0.5854], ["Si", 0.167, 0.6665, 0.5447], ["Si", 0.3332, 0.9994, 0.5447], ["Si", 0.1664, 0.1664, 0.5451], ["Si", 0.3334, 0.4996, 0.5447], ["Si", 0.5, 0.8332, 0.5446], ["Si", 0.4996, 0.3329, 0.545], ["Si", 0.6667, 0.6663, 0.5452], ["Si", 0.8335, 0.0, 0.5446], ["Si", 0.6664, 0.1665, 0.5452], ["Si", 0.833, 0.4992, 0.5448], ["Si", 0.9999, 0.8327, 0.5446], ["Si", 0.0002, 0.3331, 0.5445], ["C", 0.1667, 0.5, 0.5309], ["C", 0.3333, 0.8333, 0.5309], ["C", 0.1667, 1.0, 0.5309], ["C", 0.3333, 0.3333, 0.5309], ["C", 0.5, 0.6667, 0.5309], ["C", 0.5, 0.1667, 0.5309], ["C", 0.6667, 0.5, 0.5309], ["C", 0.8333, 0.8333, 0.5309], ["C", 0.6667, 1.0, 0.5309], ["C", 0.8333, 0.3333, 0.5309], ["C", 0.0, 0.6667, 0.5309], ["C", 0.0, 0.1667, 0.5309], ["Si", 0.1667, 0.5, 0.4895], ["Si", 0.3333, 0.8333, 0.4895], ["Si", 0.1667, 1.0, 0.4895], ["Si", 0.3333, 0.3333, 0.4895], ["Si", 0.5, 0.6667, 0.4895], ["Si", 0.5, 0.1667, 0.4895], ["Si", 0.6667, 0.5, 0.4895], ["Si", 0.8333, 0.8333, 0.4895], ["Si", 0.6667, 1.0, 0.4895], ["Si", 0.8333, 0.3333, 0.4895], ["Si", 0.0, 0.6667, 0.4895], ["Si", 0.0, 0.1667, 0.4895], ["C", 0.1667, 0.6667, 0.4757], ["C", 0.3333, 0.0, 0.4757], ["C", 0.1667, 0.1667, 0.4757], ["C", 0.3333, 0.5, 0.4757], ["C", 0.5, 0.8333, 0.4757], ["C", 0.5, 0.3333, 0.4757], ["C", 0.6667, 0.6667, 0.4757], ["C", 0.8333, 0.0, 0.4757], ["C", 0.6667, 0.1667, 0.4757], ["C", 0.8333, 0.5, 0.4757], ["C", 0.0, 0.8333, 0.4757], ["C", 0.0, 0.3333, 0.4757], ["Si", 0.1667, 0.6667, 0.4344], ["Si", 0.3333, 0.0, 0.4344], ["Si", 0.1667, 0.1667, 0.4344], ["Si", 0.3333, 0.5, 0.4344], ["Si", 0.5, 0.8333, 0.4344], ["Si", 0.5, 0.3333, 0.4344], ["Si", 0.6667, 0.6667, 0.4344], ["Si", 0.8333, 0.0, 0.4344], ["Si", 0.6667, 0.1667, 0.4344], ["Si", 0.8333, 0.5, 0.4344], ["Si", 0.0, 0.8333, 0.4344], ["Si", 0.0, 0.3333, 0.4344], ["C", 1.0, 0.5, 0.4207], ["C", 0.1667, 0.8333, 0.4207], ["C", 0.0, 0.0, 0.4207], ["C", 0.1667, 0.3333, 0.4207], ["C", 0.3333, 0.6667, 0.4207], ["C", 0.3333, 0.1667, 0.4207], ["C", 0.5, 0.5, 0.4207], ["C", 0.6667, 0.8333, 0.4207], ["C", 0.5, 1.0, 0.4207], ["C", 0.6667, 0.3333, 0.4207], ["C", 0.8333, 0.6667, 0.4207], ["C", 0.8333, 0.1667, 0.4207], ["Si", 1.0, 0.5, 0.3793], ["Si", 0.1667, 0.8333, 0.3793], ["Si", 0.0, 0.0, 0.3793], ["Si", 0.1667, 0.3333, 0.3793], ["Si", 0.3333, 0.6667, 0.3793], ["Si", 0.3333, 0.1667, 0.3793], ["Si", 0.5, 0.5, 0.3793], ["Si", 0.6667, 0.8333, 0.3793], ["Si", 0.5, 1.0, 0.3793], ["Si", 0.6667, 0.3333, 0.3793], ["Si", 0.8333, 0.6667, 0.3793], ["Si", 0.8333, 0.1667, 0.3793], ["C", 0.1667, 0.6667, 0.3655], ["C", 0.3333, 0.0, 0.3655], ["C", 0.1667, 0.1667, 0.3655], ["C", 0.3333, 0.5, 0.3655], ["C", 0.5, 0.8333, 0.3655], ["C", 0.5, 0.3333, 0.3655], ["C", 0.6667, 0.6667, 0.3655], ["C", 0.8333, 0.0, 0.3655], ["C", 0.6667, 0.1667, 0.3655], ["C", 0.8333, 0.5, 0.3655], ["C", 0.0, 0.8333, 0.3655], ["C", 0.0, 0.3333, 0.3655], ["H", 0.1667, 0.6667, 0.3421], ["H", 0.3333, 0.0, 0.3421], ["H", 0.1667, 0.1667, 0.3421], ["H", 0.3333, 0.5, 0.3421], ["H", 0.5, 0.8333, 0.3421], ["H", 0.5, 0.3333, 0.3421], ["H", 0.6667, 0.6667, 0.3421], ["H", 0.8333, 0.0, 0.3421], ["H", 0.6667, 0.1667, 0.3421], ["H", 0.8333, 0.5, 0.3421], ["H", 0.0, 0.8333, 0.3421], ["H", 0.0, 0.3333, 0.3421], ["Si", 0.0001, 0.5006, 0.0001], ["Si", 0.1667, 0.8358, 0.0009], ["Si", 0.9976, 0.0011, 0.9985], ["Si", 0.1656, 0.3341, 0.0001], ["Si", 0.332, 0.6666, 0.0006], ["Si", 0.3346, 0.1677, 0.0005], ["Si", 0.4992, 0.5007, 0.0007], ["Si", 0.6668, 0.8349, 0.0007], ["Si", 0.5, 0.9992, 0.9988], ["Si", 0.6648, 0.3319, 0.999], ["Si", 0.8326, 0.668, 0.0002], ["Si", 0.8324, 0.1695, 0.9987], ["C", 0.1663, 0.6673, 0.0138], ["C", 0.3336, 0.0014, 0.0137], ["C", 0.1659, 0.1671, 0.0129], ["C", 0.3324, 0.4997, 0.0138], ["C", 0.4992, 0.8324, 0.0136], ["C", 0.5009, 0.3352, 0.0137], ["C", 0.6662, 0.667, 0.0137], ["C", 0.8324, 0.0024, 0.0132], ["C", 0.6664, 0.1677, 0.0132], ["C", 0.8325, 0.5002, 0.0129], ["C", 0.9984, 0.8351, 0.0135], ["C", 0.0004, 0.3348, 0.0134], ["Si", 0.1666, 0.6665, 0.0551], ["Si", 0.3335, 0.0003, 0.0549], ["Si", 0.1662, 0.1663, 0.0547], ["Si", 0.333, 0.4996, 0.0552], ["Si", 0.4999, 0.8333, 0.0549], ["Si", 0.5004, 0.3336, 0.0551], ["Si", 0.6666, 0.6665, 0.0552], ["Si", 0.833, 0.0006, 0.0547], ["Si", 0.6667, 0.1668, 0.0545], ["Si", 0.8331, 0.4996, 0.0548], ["Si", 0.9994, 0.8338, 0.0549], ["Si", 1.0, 0.3335, 0.0549], ["C", 0.1667, 0.5, 0.0688], ["C", 0.3333, 0.8333, 0.0688], ["C", 0.1667, 1.0, 0.0688], ["C", 0.3333, 0.3333, 0.0688], ["C", 0.5, 0.6667, 0.0688], ["C", 0.5, 0.1667, 0.0688], ["C", 0.6667, 0.5, 0.0688], ["C", 0.8333, 0.8333, 0.0688], ["C", 0.6667, 1.0, 0.0688], ["C", 0.8333, 0.3333, 0.0688], ["C", 0.0, 0.6667, 0.0688], ["C", 0.0, 0.1667, 0.0688], ["Si", 0.1667, 0.5, 0.1102], ["Si", 0.3333, 0.8333, 0.1102], ["Si", 0.1667, 1.0, 0.1102], ["Si", 0.3333, 0.3333, 0.1102], ["Si", 0.5, 0.6667, 0.1102], ["Si", 0.5, 0.1667, 0.1102], ["Si", 0.6667, 0.5, 0.1102], ["Si", 0.8333, 0.8333, 0.1102], ["Si", 0.6667, 1.0, 0.1102], ["Si", 0.8333, 0.3333, 0.1102], ["Si", 0.0, 0.6667, 0.1102], ["Si", 0.0, 0.1667, 0.1102], ["C", 0.1667, 0.6667, 0.124], ["C", 0.3333, 0.0, 0.124], ["C", 0.1667, 0.1667, 0.124], ["C", 0.3333, 0.5, 0.124], ["C", 0.5, 0.8333, 0.124], ["C", 0.5, 0.3333, 0.124], ["C", 0.6667, 0.6667, 0.124], ["C", 0.8333, 0.0, 0.124], ["C", 0.6667, 0.1667, 0.124], ["C", 0.8333, 0.5, 0.124], ["C", 0.0, 0.8333, 0.124], ["C", 0.0, 0.3333, 0.124], ["Si", 0.1667, 0.6667, 0.1653], ["Si", 0.3333, 0.0, 0.1653], ["Si", 0.1667, 0.1667, 0.1653], ["Si", 0.3333, 0.5, 0.1653], ["Si", 0.5, 0.8333, 0.1653], ["Si", 0.5, 0.3333, 0.1653], ["Si", 0.6667, 0.6667, 0.1653], ["Si", 0.8333, 0.0, 0.1653], ["Si", 0.6667, 0.1667, 0.1653], ["Si", 0.8333, 0.5, 0.1653], ["Si", 0.0, 0.8333, 0.1653], ["Si", 0.0, 0.3333, 0.1653], ["C", 1.0, 0.5, 0.179], ["C", 0.1667, 0.8333, 0.179], ["C", 0.0, 0.0, 0.179], ["C", 0.1667, 0.3333, 0.179], ["C", 0.3333, 0.6667, 0.179], ["C", 0.3333, 0.1667, 0.179], ["C", 0.5, 0.5, 0.179], ["C", 0.6667, 0.8333, 0.179], ["C", 0.5, 1.0, 0.179], ["C", 0.6667, 0.3333, 0.179], ["C", 0.8333, 0.6667, 0.179], ["C", 0.8333, 0.1667, 0.179], ["Si", 1.0, 0.5, 0.2204], ["Si", 0.1667, 0.8333, 0.2204], ["Si", 0.0, 0.0, 0.2204], ["Si", 0.1667, 0.3333, 0.2204], ["Si", 0.3333, 0.6667, 0.2204], ["Si", 0.3333, 0.1667, 0.2204], ["Si", 0.5, 0.5, 0.2204], ["Si", 0.6667, 0.8333, 0.2204], ["Si", 0.5, 1.0, 0.2204], ["Si", 0.6667, 0.3333, 0.2204], ["Si", 0.8333, 0.6667, 0.2204], ["Si", 0.8333, 0.1667, 0.2204], ["C", 0.1667, 0.6667, 0.2342], ["C", 0.3333, 0.0, 0.2342], ["C", 0.1667, 0.1667, 0.2342], ["C", 0.3333, 0.5, 0.2342], ["C", 0.5, 0.8333, 0.2342], ["C", 0.5, 0.3333, 0.2342], ["C", 0.6667, 0.6667, 0.2342], ["C", 0.8333, 0.0, 0.2342], ["C", 0.6667, 0.1667, 0.2342], ["C", 0.8333, 0.5, 0.2342], ["C", 0.0, 0.8333, 0.2342], ["C", 0.0, 0.3333, 0.2342], ["H", 0.1667, 0.6667, 0.2576], ["H", 0.3333, 0.0, 0.2576], ["H", 0.1667, 0.1667, 0.2576], ["H", 0.3333, 0.5, 0.2576], ["H", 0.5, 0.8333, 0.2576], ["H", 0.5, 0.3333, 0.2576], ["H", 0.6667, 0.6667, 0.2576], ["H", 0.8333, 0.0, 0.2576], ["H", 0.6667, 0.1667, 0.2576], ["H", 0.8333, 0.5, 0.2576], ["H", 0.0, 0.8333, 0.2576], ["H", 0.0, 0.3333, 0.2576], ["O", 0.1625, 0.831, 0.6363], ["Mg", 0.6698, 0.1796, 0.7002], ["O", 0.1544, 0.8257, 0.9655], ["O", 0.3266, 0.0255, 0.9138], ["O", 0.0059, 0.4958, 0.6352], ["O", 0.2086, 0.1092, 0.7426], ["O", 0.9356, 0.6344, 0.7998], ["O", 0.8424, 0.8493, 0.6879], ["O", 0.0073, 0.6582, 0.6849], ["O", 0.1594, 0.1916, 0.9112], ["O", 0.0684, 0.9288, 0.8009], ["O", 0.6266, 0.9802, 0.8528], ["O", 0.1804, 0.5113, 0.6844], ["Hf", 0.4991, 0.6986, 0.9376], ["Mg", 0.5965, 0.1055, 0.8239], ["Mg", 0.6621, 0.495, 0.9389], ["O", 0.6846, 0.6793, 0.7513], ["O", 0.6663, 0.8526, 0.6356], ["Mg", 0.5832, 0.2925, 0.7723], ["O", 0.4882, 0.3663, 0.747], ["O", 0.4964, 0.5024, 0.9637], ["Mg", 0.9965, 0.5088, 0.8847], ["O", 0.8395, 0.0068, 0.9102], ["O", 0.6635, 0.3447, 0.6363], ["Mg", 0.0196, 0.3348, 0.6625], ["Mg", 0.9747, 0.0115, 0.8261], ["Hf", 0.6793, 0.8095, 0.7209], ["Mg", 0.8342, 0.8515, 0.9376], ["Mg", 0.0155, 0.4971, 0.7079], ["O", 0.4921, 0.8406, 0.91], ["O", 0.851, 0.3477, 0.688], ["Hf", 0.6719, 0.0137, 0.8956], ["Hf", 0.0889, 0.2629, 0.8719], ["O", 0.0892, 0.4546, 0.8532], ["Hf", 0.7679, 0.5023, 0.8272], ["O", 0.4849, 0.1709, 0.6884], ["O", 0.1478, 0.6535, 0.9125], ["Mg", 0.1698, 0.6588, 0.6578], ["O", 0.4485, 0.6294, 0.7994], ["Hf", 0.8491, 0.0216, 0.6626], ["O", 0.8464, 0.6575, 0.6363], ["Mg", 0.162, 0.4981, 0.9368], ["O", 0.8456, 0.1874, 0.9633], ["Hf", 0.15, 0.9912, 0.8939], ["O", 0.9877, 0.0039, 0.9629], ["O", 0.4571, 0.1087, 0.7936], ["Mg", 0.3115, 0.8421, 0.8985], ["Hf", 0.8862, 0.7988, 0.7725], ["O", 0.3479, 0.1841, 0.9644], ["Mg", 0.9516, 0.3384, 0.8196], ["O", 0.7871, 0.8276, 0.8142], ["Mg", 0.8183, 0.3225, 0.9367], ["Mg", 0.333, 0.0064, 0.6622], ["O", 0.0012, 0.5042, 0.9633], ["Mg", 0.8107, 0.6453, 0.8875], ["O", 0.154, 0.9622, 0.6906], ["O", 0.2809, 0.8773, 0.7591], ["O", 0.6628, 0.1751, 0.9109], ["O", 0.9813, 0.9738, 0.6357], ["Hf", 0.3272, 0.3188, 0.9373], ["O", 0.3298, 0.6535, 0.9643], ["O", 0.0935, 0.0734, 0.8608], ["O", 0.1563, 0.6128, 0.737], ["Mg", 0.0398, 0.0444, 0.7165], ["Hf", 0.1188, 0.6691, 0.7758], ["O", 0.5138, 0.8224, 0.7396], ["Hf", 0.99, 0.8173, 0.6644], ["O", 0.8303, 0.6673, 0.9634], ["O", 0.2406, 0.7353, 0.8152], ["O", 0.1688, 0.3433, 0.6355], ["O", 0.3442, 0.6706, 0.6357], ["O", 0.4994, 0.9949, 0.9642], ["Hf", 0.3773, 0.2316, 0.7164], ["O", 0.9941, 0.1592, 0.6884], ["O", 0.9716, 0.8148, 0.9114], ["Mg", 0.9825, 0.1619, 0.9383], ["O", 0.6027, 0.9585, 0.7968], ["Hf", 0.4731, 0.5134, 0.8787], ["O", 0.5068, 0.6863, 0.691], ["O", 0.6732, 0.9864, 0.6889], ["O", 0.6654, 0.8225, 0.9643], ["O", 0.4848, 0.9841, 0.6364], ["Mg", 0.3312, 0.4792, 0.6619], ["Hf", 0.5007, 0.8353, 0.663], ["Mg", 0.839, 0.4768, 0.6576], ["O", 0.626, 0.4608, 0.797], ["O", 0.3352, 0.1527, 0.6352], ["Hf", 0.4981, 0.9752, 0.7626], ["O", 0.0056, 0.747, 0.7483], ["Hf", 0.265, 0.566, 0.8259], ["O", 0.4881, 0.4888, 0.6359], ["Mg", 0.4839, 0.3206, 0.6557], ["O", 0.853, 0.172, 0.6354], ["O", 0.9314, 0.6176, 0.8581], ["Mg", 0.3301, 0.6599, 0.7135], ["Mg", 0.4951, 0.1348, 0.9388], ["O", 0.6503, 0.544, 0.8579], ["O", 0.6503, 0.6673, 0.9128], ["O", 0.8762, 0.9421, 0.745], ["Mg", 0.524, 0.5282, 0.7731], ["O", 0.4885, 0.3703, 0.9097], ["O", 0.6147, 0.1623, 0.743], ["Mg", 0.1641, 0.8141, 0.7174], ["O", 0.9536, 0.1776, 0.8371], ["O", 0.2928, 0.3869, 0.8555], ["Hf", 0.598, 0.8093, 0.8233], ["O", 0.1679, 0.337, 0.9631], ["Mg", 0.2493, 0.0337, 0.7785], ["Hf", 0.0125, 0.6816, 0.939], ["O", 0.363, 0.3506, 0.6876], ["O", 0.3432, 0.512, 0.9157], ["O", 0.8383, 0.5106, 0.9154], ["O", 0.0051, 0.3363, 0.9081], ["O", 0.3286, 0.8216, 0.6865], ["O", 0.6605, 0.3322, 0.9626], ["O", 0.7564, 0.3108, 0.8238], ["Mg", 0.0898, 0.7789, 0.834], ["O", 0.1091, 0.4777, 0.7936], ["O", 0.2035, 0.8797, 0.8674], ["O", 0.455, 0.6753, 0.8557]]}, "definitions": "The barrier for holes is the channel's valence edge less the insulator's, and that for electrons is the insulator's conduction edge less the channel's. By our own rule, the glass's valence edge passes over one filled level for every 20 anions, which in oxides usually puts it 0.2 to 0.7 eV under the highest, and with nitrogen can put it further. Its conduction edge passes over up to as many empty levels that are spread over fewer than ten atoms.", "notes_on_the_results": {"known_limit": "Against 12 measured cases on GaN and SiC, ten of this method's conduction edges were within about 0.8 eV, as often high as low. MgO's was about 3 eV too low, and that of an oxide of Al and Ti 1.5 eV too high. So a change in the barrier for electrons between insulators was no better than predicting none. "}, "run_times": ["r²SCAN and HSE06 on the channel's crystal (8 atoms): 8 s on 16 vCPUs (Intel Xeon).", "melt, quench and vibrations of the glass with PET-MAD, 6 runs (113 atoms): 3,678 to 3,972 s each on 4 vCPUs (AMD EPYC).", "r²SCAN relaxation of the glass in the DFT code, 6 runs (113 atoms): 161 to 482 s each on 16 vCPUs (AMD EPYC, Intel Xeon).", "levels of the glass in the DFT code, once with HSE06 and twice with dielectric-dependent PBE0, 6 runs (113 atoms): 420 to 601 s each on 16 vCPUs (AMD EPYC).", "melt and quench of the insulator on the channel with PET-MAD, 10 runs (288 atoms): 984 to 3,039 s each on 16 vCPUs (AMD EPYC).", "r²SCAN relaxation of the stack in the DFT code, 10 runs (384 atoms): 205 to 358 s each on 16 vCPUs (AMD EPYC, Intel Xeon)."]}